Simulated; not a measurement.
{"formula": "TaRuBe", "space_group": "P-62m", "property": "Mössbauer parameters", "of": {"nucleus": "99Ru"}, "method": {"name": "r²SCAN", "program": "dft", "known_error": "In our tests its isomer shifts missed 11 measured ones by 0.06 mm/s on average, of a range of 1.9."}, "notes": ["The parameters are for atoms at rest. Velocities are for the γ ray of 89.4 keV. The coupling is eQVzz, for the excited level's tabulated quadrupole moment Q of +231 mb (Stone, IAEA, INDC(NDS)-0833, 2021).", "The isomer shift is against Ru metal, from the density at the nucleus by a straight line that is fitted to the measured shifts of 11 sites. Four of those are complex ions, which we calculated in salts of our own choice. We haven't compared this nucleus's calculated couplings with measured ones.", "Spin–orbit coupling is left out, which can move the gradients at and beside Ta. In our tests it moved some heavy elements' by next to nothing, and Bi's in Bi₂Se₃ by over half."], "structure": {"cell": {"a": 6.542, "c": 3.132}, "sites": [["Ta", "3f", 0.4082, 0, 0], ["Ru", "3g", 0.7452, 0, 0.5], ["Be", "1a", 0, 0, 0], ["Be", "2d", "1/3", "2/3", 0.5]], "relaxed_in": "r²SCAN", "starting_structure": "a guess, made by putting other elements into another crystal's structure, and relaxing or resizing it with learned potentials"}, "values": {"sites": {"Ru": {"isomer_shift_mm_per_s": 0.04, "quadrupole_coupling_mm_per_s": 0.63, "Vzz_1e21_V_per_m2": 8.16, "asymmetry": 0.67, "Vzz_axis": "along c"}}}, "ground_state": {"method": "r²SCAN", "program": "dft", "energy_above_hull_meV_per_atom": 0, "magnetic_order": "none"}, "notes_on_the_results": {"notes": ["By Löwdin's projections, Ru's d orbitals hold 7.22 electrons, and dxy + dx²−y² − (dxz + dyz)/2 − dz² is −0.01, with z along the axis of Vzz. These counts move charge from anions to cations, so they compare only between sites with like neighbours, and to about 0.03 electron. A positive imbalance makes Vzz more positive, but uneven p orbitals, which aren't counted, often outweigh it."]}, "run_times": {"this_property": ["r²SCAN single point with electric field gradients (9 atoms, 4,394 k-points): 24 s on 16 vCPUs (Intel Xeon).", "r²SCAN single point with electric field gradients (9 atoms, 2,000 k-points): 42 s on 4 vCPUs (Intel Xeon).", "r²SCAN single point (9 atoms, 1,024 k-points): 36 s on 4 vCPUs (Intel Xeon).", "Together these used 12 vCPU-minutes."]}}